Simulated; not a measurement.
{"formula": "BaSnP2Se8", "space_group": "P-3", "property": "band gap", "method": {"name": "HSE06, without phonons or spin–orbit coupling, but for the values that name the coupling", "program": "dft", "known_error": "In our tests on 27 semiconductors to which it gave under 1 eV, HSE06 missed the measured gap by 0.2 eV on average."}, "notes": ["HSE06's band edges were sought on its k-mesh, at points where the ground state's bands lie at or near their edges, and where its own levels pointed to a narrower gap. So a place that symmetry doesn't fix is usually taken from those bands, and is only rough.", "The change that spin–orbit coupling makes to the gap is from HSE06 made self-consistent with it.", "Coordinates of k are in the reciprocal axes of the conventional cell."], "structure": {"cell": {"a": 6.276, "c": 9.276}, "sites": [["Ba", "1a", 0, 0, 0], ["Sn", "1b", 0, 0, 0.5], ["P", "2d", "1/3", "2/3", 0.252], ["Se", "2d", "1/3", "2/3", 0.0204], ["Se", "6g", 0.0174, 0.3478, 0.6835]], "relaxed_in": "r²SCAN+rVV10", "starting_structure": "a calculated one from the Alexandria database"}, "values": {"band_gap_eV": 0.63, "gap_type": "indirect", "valence_top_at": "near k = (0.67, −0.33, 0.4)", "conduction_bottom_at": "Γ", "least_direct_gap_eV": 0.84, "least_direct_gap_at": "Γ", "band_gap_with_spin_orbit_eV": 0.64, "least_direct_gap_with_spin_orbit_eV": 0.73}, "ground_state": {"method": "r²SCAN+rVV10", "program": "dft", "energy_above_hull_meV_per_atom": 84, "band_gap_eV": 0.27, "band_gap_with_spin_orbit_eV": 0.28, "magnetic_order": "none"}, "run_times": {"this_property": ["HSE06 single point with band energies, 3 runs (12 atoms): from 19 s (18 k-points, bands at 1 k-point) to 37 s (48 k-points, bands at 4 k-points) on 16 vCPUs (AMD EPYC), summing to 88 s.", "HSE06+SOC single point with band energies (12 atoms, 18 k-points, bands at 1 k-point): 66 s on 32 vCPUs (AMD EPYC).", "Together these used 59 vCPU-minutes."]}}